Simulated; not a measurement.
{"formula": "FeRuSi2", "space_group": "Pmma", "property": "magnetic ground state among collinear orders", "method": {"name": "r²SCAN", "program": "dft", "known_error": "On metals of V to Ni other than oxides and halides in our tests, it told rightly whether a magnet has a net moment or is an antiferromagnet in 82 of 96, made strong magnets' net moments 14% too large on average, and gave moments to 13 of 22 that have no magnetic order. Its competing phases and elements may have used any of our builds. Put on one zero, their energies agreed within 0.13 meV per atom in nine of ten, but about one magnetic run in fifty ended in another state."}, "notes": ["r²SCAN puts the magnetic metals Cr, Fe and Co too low in energy beside many of their compounds, so one that has been made can seem unstable, most of all where that element is among its competing phases."], "caution": "Some of these results are doubtful; see the notes after them.", "values": {"magnetic_order": "none", "kind_of_order_is_decided_in_this_method": true, "net_moment_μB_per_formula_unit": 0.0, "list_of_orders": [{"order": "spins opposed in all of the Fe–Fe pairs at 2.76 Å and all at 6.40 Å (0.3 μB on Fe)", "energy_meV_per_magnetic_atom": -1.8}, {"order": "spins opposed in all of the Fe–Fe pairs at 2.76 Å and none at 6.40 Å (0.3 μB on Fe)", "energy_meV_per_magnetic_atom": -1.6}, {"order": "spins opposed in half of the Fe–Fe pairs at 2.76 Å and half at 6.40 Å (0.2 μB on Fe)", "energy_meV_per_magnetic_atom": -0.9}, {"order": "no moments", "energy_meV_per_magnetic_atom": 0}]}, "structure": {"cell": {"a": 4.009, "b": 2.84, "c": 7.973}, "sites": [["Fe", "2e", 0.25, 0, 0.1192], ["Ru", "2e", 0.25, 0, 0.6309], ["Si", "2f", 0.25, 0.5, 0.3619], ["Si", "2f", 0.25, 0.5, 0.8857]], "relaxed_in": "r²SCAN", "starting_structure": "a calculated one from the Alexandria database"}, "ground_state": {"method": "r²SCAN", "program": "dft", "energy_above_hull_meV_per_atom": 62}, "notes_on_the_results": {"notes": ["By their coarse meshes of k-points, the list's energies can be several meV off.", "This is the lowest state found from 16 collinear starts. The list's distances and energies, per Fe, are from rougher runs with fewer k-points, on the structure relaxed from parallel spins. With the two compared states relaxed and with the full k-points, the lowest of them no longer lies lower."]}}